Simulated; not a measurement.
{"formula": "Ba2PtSi", "space_group": "R3m", "property": "one free layer's structure and bands, and the energy to peel it off the crystal", "method": {"name": "r²SCAN+rVV10", "program": "dft", "known_error": "In our tests its exfoliation energies lay within the wide scatter of measurements for three crystals and 35% under the one measurement for a fourth, and of gapless layers only graphene has been compared, whose work function it put 0.3 eV too low."}, "notes": ["Energies are for each Å² that the layer has in the crystal.", "The layer's values leave out spin–orbit coupling.", "The layer was relaxed with about 14 Å of vacuum between its images, keeping its symmetry, and wasn't tested for distortions or unstable vibrations. Its cell is converged to about 0.3% by its stress, with any steps made between relaxations in fixed cells.", "The space group and the ground state are the bulk crystal's, as are the sizes of the errors in the later notes, though their warnings about the method hold for the layer too."], "caution": "Some of these results are doubtful; see the notes after them.", "structure": {"free_layer": {"layer_group_in_its_standard_setting": "p-6m2", "cell": {"a": 4.417, "b": 4.417, "gamma": 120.0}, "columns": ["element", "x", "y", "height_Å"], "atoms": [["Ba", 0.6667, 0.3333, -2.05], ["Ba", 0.6667, 0.3333, 2.05], ["Pt", 0.0, 0.0, 0.0], ["Si", 0.3333, 0.6667, 0.0]], "relaxed_in": "r²SCAN+rVV10"}, "bulk_crystal": {"cell": {"a": 4.336, "c": 26.757}, "sites": [["Ba", "3a", 0, 0, 0], ["Ba", "3a", 0, 0, 0.1624], ["Pt", "3a", 0, 0, 0.4145], ["Si", "3a", 0, 0, 0.7479]], "relaxed_in": "r²SCAN+rVV10", "starting_structure": "a calculated one from the Alexandria database"}}, "values": {"exfoliation_energy_meV_per_Å2": 34.6, "exfoliation_energy_meV_per_atom": 141, "layer_band_gap_eV": 0.0, "layer_work_function_eV": 2.78, "layer_magnetic_order": "none", "layer_thickness_between_outermost_nuclei_Å": 4.1, "layer_strain_when_freed_percent": 1.9, "layer_spacing_in_the_crystal_Å": 8.92, "shortest_contact_between_layers_Å": 5.21}, "ground_state": {"method": "r²SCAN+rVV10", "program": "dft", "energy_above_hull_meV_per_atom": 90, "magnetic_order": "none"}, "notes_on_the_results": {"notes": ["Those differ slightly, which adds to the error of any difference between the runs, and can by itself fail a check.", "The layer's bands touch or nearly do, so in this method any gap is under 0.05 eV.", "The shortest contact between the crystal's layers is Ba–Ba, which may be partly a chemical bond, unlike those in the van der Waals crystals of our tests.", "The remaining notes are on the crystal's structure and ground state.", "The crystal's relaxation began in space group Cm with 4 atoms in the primitive cell, and ended within 0.03 Å of the higher symmetry of space group R3m."]}, "run_times": {"this_property": ["r²SCAN+rVV10 single point, 2 runs (4 atoms, 1,352 k-points): 16 to 29 s each on 16 vCPUs (AMD EPYC).", "r²SCAN+rVV10 single point, 2 runs (4 atoms, 169 k-points, cell with vacuum): 24 to 30 s each on 4 vCPUs (AMD EPYC).", "r²SCAN+rVV10 single point, 2 runs (4 atoms, 169 k-points, spin-polarised, cell with vacuum): 93 s to 2.6 min each on 16 vCPUs (AMD EPYC).", "r²SCAN+rVV10 relaxation in a fixed cell, 3 runs (4 atoms, 169 k-points, cell with vacuum, 4 steps): 70 to 82 s each on 4 vCPUs (AMD EPYC), summing to 3.8 min.", "r²SCAN+rVV10 single point with band energies (4 atoms, 169 k-points, bands at 90 k-points, cell with vacuum): 40 s on 4 vCPUs (AMD EPYC).", "Together these used 1.7 vCPU-hours."]}}